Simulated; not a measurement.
{"formula": "Tl2Ba2CaCu2O8", "space_group": "I4/mmm", "property": "magnetic ground state among collinear orders", "method": {"name": "r²SCAN+U (U = 3 eV on Cu)", "program": "dft", "known_error": "It can choose the wrong order, or give one to a crystal that really has none, and on three antiferromagnets of divalent Cu in our tests, r²SCAN with a U made the strongest coupling 1.3 to 1.9 times the measured one. Its competing phases and elements may have used any of our builds. Put on one zero, their energies agreed within 0.13 meV per atom in nine of ten, but about one magnetic run in fifty ended in another state."}, "notes": ["The moments are spins alone, and a site's is that within a sphere whose radius is about 0.4 of its atom's shortest bond.", "The values with spin–orbit coupling rest on a further run, with no atom moved and the spins started along c. All the others leave it out."], "caution": "Some of these results are doubtful; see the notes after them.", "values": {"magnetic_order": "antiferromagnetic", "kind_of_order_is_decided_in_this_method": true, "net_moment_μB_per_formula_unit": 0.0, "site_moments_μB": {"Cu": [0.55, -0.55]}, "with_spin_orbit": {"sizes_of_spin_moments_μB": {"Cu": 0.55}}, "without_it_on_the_same_k_points": {"sizes_of_spin_moments_μB": {"Cu": 0.55}}, "list_of_orders": [{"order": "the ground state's order (spins opposed in all of the Cu–Cu pairs at 3.06 Å, all at 3.91 Å and half at 12.30 Å)", "energy_meV_per_magnetic_atom": -125}, {"order": "spins opposed in none of the Cu–Cu pairs at 3.06 Å, all at 3.91 Å and half at 12.30 Å", "energy_meV_per_magnetic_atom": -123}, {"order": "spins opposed in none of the Cu–Cu pairs at 3.06 Å, half at 3.91 Å and half at 12.30 Å", "energy_meV_per_magnetic_atom": -30}, {"order": "spins opposed in all of the Cu–Cu pairs at 3.06 Å, half at 3.91 Å and half at 12.30 Å", "energy_meV_per_magnetic_atom": -29}, {"order": "parallel spins", "energy_meV_per_magnetic_atom": 0}]}, "structure": {"cell": {"a": 3.917, "c": 30.105}, "sites": [["Tl", "4e", 0, 0, 0.2871], ["Ba", "4e", 0, 0, 0.1145], ["Ca", "2a", 0, 0, 0], ["Cu", "4e", 0, 0, 0.4495], ["O", "4d", 0, 0.5, 0.25], ["O", "4e", 0, 0, 0.356], ["O", "8g", 0, 0.5, 0.0514]], "relaxed_in": "r²SCAN+U (U = 3 eV on Cu)", "starting_structure": "a calculated one from the Materials Project"}, "ground_state": {"method": "r²SCAN+U", "program": "dft", "energy_above_hull_meV_per_atom": 28}, "notes_on_the_results": {"notes": ["By their coarse meshes of k-points, the list's energies can be several meV off.", "Another structure of this formula, one from the Materials Project in space group I4/mmm too but with its atoms arranged differently, lies 26 meV per atom below the crystal.", "Spins are opposed in all of the Cu–Cu pairs at 3.04 Å and in all at 3.92 Å. The pairs that O bridges at over 140° are Cu–O–Cu at 3.92 Å (178°), all opposed.", "This is the lowest state found from nine collinear starts. The list's distances and energies, per Cu, are from rougher runs with fewer k-points, on the structure relaxed from parallel spins. With the two compared states relaxed and with the full k-points, this state lies 132 meV per Cu below parallel spins. The list leaves out further states, from +0.1 up.", "The electrons with a U may settle in several states, and this is the lowest that a search found in this cell.", "The crystal comes out as a metal with its U, which suits insulators: a U favours moments, and an order of charges or orbitals that would open a gap can be missed."]}}